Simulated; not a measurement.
{"formula": "NaBa2YTe4", "space_group": "P2/m", "property": "refractive index and optical absorption", "method": {"name": "r²SCAN with spin–orbit coupling, by independent particles, with the shift that would give HSE06's gap without the coupling, and without excitons, local fields or phonons", "program": "dft", "known_error": "In our tests it missed 15 measured gaps of compounds of Tl, Pb or Bi by 0.4 eV on average, mostly too low, and eight refractive indices were 4% too high."}, "notes": ["Each transition is smeared by 0.1 eV, which limits how well an onset is placed.", "The onsets share the error of HSE06's gap. In our tests on 150 semiconductors to which it gave 1 to 4 eV, HSE06 missed the measured gap by 0.3 eV on average, and was up to about 1 eV too narrow in ionic ones.", "The remaining notes are on the crystal's structure and ground state.", "Without spin–orbit coupling, a narrow gap in r²SCAN+rVV10 of a compound of Sb, Te, Hg or Tl can be too wide as well as too narrow.", "With spin–orbit coupling a gap in r²SCAN+rVV10 is usually too narrow, so it needn't be nearer the real one than the gap without."], "caution": "Some of these results are doubtful; see the notes after them.", "structure": {"cell": {"a": 8.093, "b": 4.689, "c": 8.14, "beta": 108.8}, "sites": [["Na", "1a", 0, 0, 0], ["Ba", "1e", 0.5, 0.5, 0], ["Ba", "1g", 0.5, 0, 0.5], ["Y", "1f", 0, 0.5, 0.5], ["Te", "2m", 0.2176, 0, 0.7324], ["Te", "2n", 0.2223, 0.5, 0.2533]], "relaxed_in": "r²SCAN+rVV10", "starting_structure": "a calculated one from the Alexandria database"}, "values": {"refractive_index_at_long_wavelengths": 2.52, "electronic_permittivity": 6.35, "refractive_index_at_589_nm": 2.92, "refractive_index_at_589_nm_by_polarisation": {"at 38° from c": 2.83, "along b": 2.88, "at 19° from a": 3.04}, "birefringence_at_long_wavelengths": 0.097, "birefringence_at_589_nm": 0.206, "abbe_number": null, "onset_of_direct_absorption_at_1_per_μm_eV": 2.2, "onset_above_band_gap_eV": 0.94, "onset_of_direct_absorption_at_10_per_μm_eV": 2.51, "direct_absorption_at_589_nm_per_μm": 0.56, "efficiency_of_an_ideal_solar_cell_0.5_μm_thick_by_direct_absorption_percent": 11.3}, "ground_state": {"method": "r²SCAN+rVV10", "program": "dft", "energy_above_hull_meV_per_atom": 67, "magnetic_order": "none"}, "notes_on_the_results": {"notes": ["Every transition is moved up by 0.34 eV, which without the coupling would make the least direct gap 1.52 eV, as in HSE06. The coupling narrows r²SCAN's least direct gap by 0.26 eV, to 0.92 eV, which the shift makes 1.26 eV. It narrows r²SCAN's band gap by 0.26 eV, and the same change turns the 1.52 eV in HSE06 into 1.26 eV.", "Direct absorption that is under 1 per μm, but can still matter in a thick piece, begins at the least direct gap of 1.26 eV. The absorption at 589 nm is rough: near that height above the edge, a sum on this k-mesh without the coupling is up to 100% off the converged absorption. The absorption that is given below without the coupling is the converged one.", "Some polarisation reaches 1 per μm at 2.07 eV, and at 2.26 eV all of them do, a spread of 0.19 eV. The first polarisation lies along b and the last at 13° from c, 90° apart.", "Up to 8 eV, the mean ε₂, smoothed by 0.1 eV, has a peak of 7.9 at 6.1 eV.", "Light of 589 nm lies above the direct gap, so the index there is the real part of a complex one, which we haven't tested and which can change fast with the wavelength. The mean index rises by 0.3829 from 656 to 486 nm, for an Abbe number of 5.0, which doesn't count, since the crystal absorbs at or near those wavelengths.", "Sunlight (AM1.5G) offers 37.2 mA/cm² above the band gap of 1.26 eV, of which a film 500 nm thick on a mirror, with no reflection at its front, absorbs 13.1. With only the radiative loss of a perfect absorber with that gap, a film's efficiency would be 11.3%.", "Without the coupling, by the same functional and shift, absorption would reach 1 per μm at 2.37 eV, which is 0.85 eV above its band gap of 1.52 eV; the spread between polarisations would be 0.19 eV; at 589 nm the absorption would be 0.18 per μm and the index 2.85; a film's efficiency would be 11.2%."]}, "run_times": {"this_property": ["r²SCAN single point, 2 runs (8 atoms): 9 s (32 k-points) and 18 s (120 k-points) on 4 vCPUs (Intel Xeon).", "r²SCAN single point with band energies (8 atoms, 32 k-points, bands at 96 k-points): 10 s on 16 vCPUs (Intel Xeon).", "r²SCAN single point with band energies (8 atoms, 32 k-points, bands at 20 k-points): 10 s on 4 vCPUs (Intel Xeon).", "HSE06 single point with band energies (8 atoms, 54 k-points, bands at 6 k-points): 85 s on 16 vCPUs (Intel Xeon).", "r²SCAN+SOC single point with band energies (8 atoms, 32 k-points, with a search for the band edges over many further k-points): 10 s on 16 vCPUs (Intel Xeon).", "r²SCAN+SOC single point with independent-particle optics (8 atoms, 128 k-points, 1,024-point k-mesh for the optics, 234 bands): 2.9 min on 16 vCPUs (AMD EPYC).", "r²SCAN single point with independent-particle optics (8 atoms, 128 k-points, 1,024-point k-mesh for the optics, 117 bands): 44 s on 16 vCPUs (Intel Xeon).", "r²SCAN single point with independent-particle optics (8 atoms, 54 k-points, 117 bands, k·p interpolation between the k-points): 1.7 min on 4 vCPUs (Intel Xeon).", "Together these used 96 vCPU-minutes."]}}